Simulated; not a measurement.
{"formula": "Ba2AlH7", "space_group": "C2/c", "property": "Seebeck coefficient against doping and temperature", "of": {"carriers": "electrons"}, "method": {"name": "Boltzmann equation at a constant relaxation time, on r²SCAN's bands with spin–orbit coupling", "program": "The DFT code and BoltzTraP2 26.3.1", "known_error": "In our only tests with gaps over 1 eV in r²SCAN, on three oxides and TiCoSb, whose gaps reach 2.2 eV, it fell short of all 14 measured coefficients, typically by a third. Our checks add no k-points between the lines that a note describes, so a value can occasionally be off by several times what they show, above all where many bands cross near an edge, as in a supercell."}, "notes": ["Each mass is that of one parabolic band with as many electrons and the same conductivity or Seebeck coefficient.", "The values without an axis are for grains of all orientations side by side. In so low a symmetry the axes are the conductivity's principal ones, which are found anew at each doping and temperature.", "While one sign of carrier conducts, the coefficient depends on how the relaxation time changes with energy, and not on its length. The second set of values has scattering in proportion to the density of states, which in doped crystals missed measurements by more, nearly always falling short, and sometimes had the wrong sign.", "The highest power factor is sought among the dopings of 10¹⁷ to 10²¹ per cm³ that give the coefficient the carriers' own sign, and leave the Fermi level within 0.5 eV of the gap.", "Doping only moves the Fermi level in the static crystal's bands, which is crude at 10²¹ per cm³. Phonon drag and polarons are left out, and whether the crystal can be so doped or so heated isn't calculated.", "The remaining notes are on the crystal's structure and ground state.", "The gap in r²SCAN is typically 20 to 30% too narrow, by our tests."], "structure": {"cell": {"a": 14.207, "b": 10.218, "c": 8.542, "beta": 114.83}, "sites": [["Ba", "8f", 0.0935, 0.1646, 0.0181], ["Ba", "8f", 0.1435, 0.4247, 0.4779], ["Al", "8f", 0.1759, 0.1441, 0.7006], ["H", "8f", 0.0572, 0.3965, 0.1252], ["H", "8f", 0.082, 0.0437, 0.717], ["H", "8f", 0.1008, 0.1518, 0.478], ["H", "8f", 0.1019, 0.2791, 0.7213], ["H", "8f", 0.2347, 0.2534, 0.3261], ["H", "8f", 0.2414, 0.0049, 0.6845], ["H", "8f", 0.2512, 0.3558, 0.0787]], "relaxed_in": "r²SCAN", "starting_structure": "a measured one, of the deuterated compound, from the Crystallography Open Database"}, "values": {"net_doping_per_cm3": [1e+18, 1e+19, 1e+20, 1e+21], "seebeck_coefficient_microvolt_per_K": {"300 K": [-609, -411, -218, -64], "600 K": [-689, -491, -294, -112], "900 K": [-732, -534, -336, -146]}, "seebeck_coefficient_with_scattering_by_density_of_states_microvolt_per_K": {"300 K": [-561, -363, -174, -38], "600 K": [-645, -447, -252, -82], "900 K": [-693, -495, -298, -113]}, "seebeck_coefficient_by_axis_microvolt_per_K": {"best conducting": {"300 K": [-595, -397, -204, -59], "600 K": [-677, -479, -283, -110], "900 K": [-726, -527, -330, -144]}, "second": {"300 K": [-617, -419, -224, -87], "600 K": [-684, -485, -287, -128], "900 K": [-754, -555, -357, -158]}, "third": {"300 K": [-644, -447, -257, -48], "600 K": [-722, -524, -326, -93], "900 K": [-722, -523, -325, -136]}}, "conductivity_over_relaxation_time_1e18_per_ohm_m_s": {"300 K": [0.019, 0.19, 1.8, 14], "600 K": [0.015, 0.15, 1.5, 12], "900 K": [0.013, 0.13, 1.2, 11]}, "conductivity_over_relaxation_time_by_axis_1e18_per_ohm_m_s": {"best conducting": {"300 K": [0.034, 0.33, 3.2, 20], "600 K": [0.024, 0.24, 2.3, 18], "900 K": [0.019, 0.19, 1.9, 16]}, "second": {"300 K": [0.014, 0.14, 1.4, 12], "600 K": [0.011, 0.11, 1.1, 10], "900 K": [0.0098, 0.098, 0.98, 9.3]}, "third": {"300 K": [0.0096, 0.096, 0.99, 10], "600 K": [0.01, 0.1, 1.1, 8.4], "900 K": [0.0091, 0.091, 0.89, 7.1]}}, "fermi_level_above_the_conduction_band_bottom_eV": {"300 K": [-0.12, -0.06, 0.01, 0.12], "600 K": [-0.3, -0.18, -0.06, 0.1], "900 K": [-0.5, -0.32, -0.14, 0.08]}, "conductivity_mass_in_electron_masses": {"300 K": [1.5, 1.5, 1.5, 2.0], "600 K": [1.8, 1.8, 1.9, 2.3], "900 K": [2.2, 2.2, 2.3, 2.6]}, "seebeck_mass_in_electron_masses": {"300 K": [2.4, 2.4, 2.4, 2.2], "600 K": [2.3, 2.3, 2.3, 2.1], "900 K": [2.1, 2.1, 2.1, 2.0]}, "highest_power_factor_over_relaxation_time_1e10_W_per_m_K2_s": {"300 K": 9.7, "600 K": 18, "900 K": 24}, "doping_at_that_power_factor_per_cm3": {"300 K": 2e+20, "600 K": 4e+20, "900 K": 7e+20}, "seebeck_coefficient_at_that_power_factor_microvolt_per_K": {"300 K": -157, "600 K": -175, "900 K": -179}, "gap_of_these_bands_eV": 3.47}, "ground_state": {"method": "r²SCAN", "program": "dft", "energy_above_hull_meV_per_atom": 0, "magnetic_order": "none"}, "notes_on_the_results": {"notes": ["The bands have a gap of 3.47 eV, against a gap of 3.47 eV without spin–orbit coupling.", "Within 0.3 eV of their bottom, the conduction bands have minima at a point near k = (0, 0.33, 0) (2 valleys) and at a point near k = (0.5, 0.25, −0.25) (2 valleys, 0.22 eV higher). Here k is in the reciprocal axes of the conventional cell. Valleys with a barrier of under 15 meV between them count as one. Where two bands cross, the interpolation can make the crossing look like a valley.", "The sums count the calculated bands' states within 1.2 eV of the band edges, with BoltzTraP2's limit on the Fermi function's argument (fd._FD_XMAX) set to 60. For the second set, our script finds the mean squared velocity at each energy in bins of 0.005 meV, on up to eight randomly shifted k-meshes.", "BoltzTraP2 interpolated the bands from 2,034 k-points that symmetry leaves distinct, and misses further points near the edges by about 1 meV. The crystal's lattice planes lie up to 8.0 Å apart, so each k-point near a band edge was put on a line of 16 across the zone, at right angles to those planes. As a check, the sums were repeated with lines of half as many, with other random shifts. That changes the given tables of Seebeck coefficients and conductivities by 1% or less, with a coefficient's size taken as at least 86 μV/K and at most 500."]}, "run_times": {"this_property": ["r²SCAN+SOC single point with band energies, 3 runs (40 atoms, 24 k-points): from 21 s (bands at 12 k-points) to 1.9 min (bands at 176 k-points) on 16 vCPUs (AMD EPYC), summing to 2.7 min.", "r²SCAN+SOC single point with band energies, 8 runs (40 atoms, 24 k-points): from 1.9 min (bands at 234 k-points) to 4.4 min (bands at 233 k-points) on 16 vCPUs (Intel Xeon), summing to 25 min.", "BoltzTraP2, band interpolation and Boltzmann transport, 2 runs (40 atoms, 20 bands): 28 s (978 irreducible k-points) and 46 s (2,034 irreducible k-points) on 4 vCPUs (AMD EPYC).", "BoltzTraP2, band interpolation and search for valleys (40 atoms, 20 bands, 172 irreducible k-points): 2 s on 4 vCPUs (Intel Xeon).", "Together these used 7.4 vCPU-hours."]}}